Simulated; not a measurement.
{"formula": "Li(O2)4", "space_group": "R-3m", "property": "magnetocrystalline anisotropy and orbital moments", "method": {"name": "r²SCAN with spin–orbit coupling, by second variation with a local stand-in for r²SCAN's exchange–correlation kernel in the spins' response", "program": "dft", "known_error": "Our tests hardly cover such a crystal, and so don't give its error."}, "notes": ["These values belong to the calculated collinear order, which may well not be the real one, and another order would have others.", "Orbital moments are means over a site's atoms, within atomic spheres, in second variation, and positive where parallel to the atom's spin.", "The finest k-mesh has 1,200 points, with 71 empty bands and a smearing of 0.05 eV.", "The anisotropy is for 0 K, and includes the dipolar energy. We haven't tested the orbital moments against measurements.", "The remaining notes are on the crystal's structure and ground state.", "r²SCAN can give a metal moments that are too large, or that the real one lacks, and can choose the wrong order."], "caution": "Some of these results are doubtful; see the notes after them.", "values": {"anisotropy_constant_MJ_per_m3": -0.29, "anisotropy_energy_meV_per_magnetic_atom": -0.025, "easy_plane_at_right_angles_to": "c", "direction_is_clear_of_the_known_error": false, "spin_magnetisation_T": 0.32, "orbital_moments_μB": {"spins along c": {"O2": 0.002}, "spins along [1 −1 0]": {"O2": 0.001}}}, "structure": {"cell": {"a": 5.764, "c": 11.387}, "sites": [["Li", "3a", 0, 0, 0], ["O", "6c", 0, 0, 0.4472], ["O", "18h", 0.1661, 0.8339, 0.7789]], "relaxed_in": "r²SCAN", "starting_structure": "a calculated one from the Materials Project"}, "ground_state": {"method": "r²SCAN", "program": "dft", "energy_above_hull_meV_per_atom": 56, "magnetic_order": "ferrimagnetic", "kind_of_order_is_decided_in_this_method": false}, "notes_on_the_results": {"notes": ["In the calculated order, spins are parallel out to 1.24 Å, and opposed in all of the O1–O2 pairs at 2.88 Å and in none of the O2–O2 pairs at 2.89 Å. An element's sites are numbered as they come in the structure. The real crystal's pattern can be another.", "These values may be far off, even in sign, since it is an insulator in which O's moment isn't that of a d shell.", "Spin–orbit coupling is added to the collinear state by second variation. In r²SCAN the spin moments within atomic spheres are O1 −0.53, O2 0.49 μB. Without spin–orbit coupling, and on a rough k-mesh, the gap is about 0.4 eV, though the ground state's bands touch or overlap between its points.", "The spins come out lying in the plane at right angles to c. Along c they cost 0.0248 meV per magnetic atom more, so K = −0.291 MJ/m³, to within about 0.002 from the k-points and their smearing. K is less than semilocal functionals usually miss by in an insulator, so which direction is easier isn't settled.", "In meV per magnetic atom, the energy along [1 −1 0] less that along c is made of −0.0387 from spin–orbit coupling in second variation and +0.0138 from the dipolar fields of every atom's moment, an anion's too (without a sample's shape). Half the change in each element's spin–orbit energy is Li +0.0000, O −0.0386. That splits what two elements cause together equally between them, and would add up to the first part if second order were exact.", "The anisotropy field 2|K|/M would be 2.29 T, but no field, magnetic hardness or energy product is given as a value, since K's sign isn't settled.", "The remaining notes are on the crystal's structure and ground state.", "The crystal's relaxation moved far from the starting structure.", "The crystal's relaxation began in space group C2 with 9 atoms in the primitive cell, and ended within 0.03 Å of the higher symmetry of space group R-3m.", "The magnetic order is undecided, since the lowest states are too close to rank with confidence.", "The crystal's O₂ or O₃ groups have unpaired electrons, which r²SCAN spreads into a band. The superoxides of K, Rb and Cs are really insulators (Kováčik et al., 2012, arXiv:1206.1423), and this crystal may well be one too."]}, "run_times": {"this_property": ["r²SCAN single point with force-theorem magnetic anisotropy (9 atoms, 150 k-points, spin-polarised): 62 s on 4 vCPUs (AMD EPYC).", "r²SCAN single point with force-theorem magnetic anisotropy (9 atoms, 150 k-points, 1,200-point k-mesh for the non-self-consistent bands, spin-polarised): 62 s on 16 vCPUs (AMD EPYC).", "pymatgen, Ewald sums of magnetic dipoles: 2 s on 4 vCPUs (AMD EPYC).", "Together these used 21 vCPU-minutes."]}}